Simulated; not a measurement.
{"property": "binding of a point defect to a dislocation", "host": "InP", "host_structure": "zinc-blende", "dislocation": "perfect 60° dislocation", "burgers_vector": "1/2⟨110⟩, 4.18 Å long", "line": "⟨110⟩", "glide_plane": "{111}", "core": "In core", "form": "glide set, with a 5/7 ring and a single period (rings as seen along the line)", "defect": "As in place of P", "series": ["Substitutes for P, and its vacancy, at the perfect 60° dislocation (In core) in InP, by defect", "As in place of P at the dislocations of InP, by dislocation"], "definition": "The defect's energy in the perfect crystal less that at its best place found at the core, each over the same cell without it, so that a positive value means attraction. The defect is defined by the atoms added and removed, and may take any shape. The main value has the Fermi level at the middle of each method's own gap, and on each side the charge that HSE06 makes stable there, among those found. The cores' own bands keep their filling.", "cell": "A periodic cell of 576 atoms, 16.7 Å long along the line, has two straight dislocations of opposite sign. Each lies 20 Å from the nearest other, and the cell was strained to cancel its mean stress, except along the line. They were begun undissociated, and the cell is too small for widely split partials. The two cores are chemically unlike, and can carry opposite charges, which shifts each one's electrostatic potential. One dislocation takes the defect.", "method": "Plane-wave PAW DFT in our DFT code, at 0 K, with no vibrations or spin–orbit coupling. Every run has a cutoff of 330 eV (the middle of its fade, and below the program's default for many elements) and Gaussian smearing of 0.01 eV. r²SCAN relaxed the structures, at its own lattice. The values in HSE06 and a dielectric-dependent r²SCAN hybrid (10.3% exact exchange, which is 1/ε∞ in r²SCAN) are single points on those. Each supercell's energy follows our DFT code's search for lower electronic states, magnetic ones included. The reference is a perfect supercell of 576 atoms with the same length along the line. Forces are under 0.02 eV/Å, at the k-point (¼, ¼, ¼). Charged cells have Kumagai and Oba's correction, with r²SCAN's static permittivity (a mean of 12.7), and the two cells are aligned by the potential at the atoms farthest from the cores. A charge counts only where our own test finds its carriers bound to the defect, and not spread through the cell or along a core. A carrier that only a hybrid's own relaxation would trap is missed.", "search": "At the core the learned potential PET-MAD made 57 relaxations, from unlike sites and from random leaps. At each charge of the main search another learned potential relaxed 37 starts. DFT relaxed 20 structures: the lowest of those and some sites picked for their strain or bonding, and at other charges its own lowest and some with a bond opened. The perfect crystal was searched likewise, with 3 in DFT.", "known_errors": "This kind of calculation missed its small check against measurements. In Si, r²SCAN binds neutral O 44% and neutral B 90% more strongly than measured, and neutral Au 53% more weakly, though measurements average over sites. A weaker check of sites, mostly against images of nitride alloys, passed with 9 of 10: in eight cases in GaN, AlN and diamond (four from one experiment) r²SCAN puts the solute on the observed side of the core, as its size alone would, and in GaN it picks the dislocation that gathers more Al, but not the one that gathers more Mg. Binding energies in other hosts, and the charge levels, are unchecked. In 15 repeats, a cell with 1.8 times the atoms changed r²SCAN's binding by 0.025 eV (3%) on average, and by up to 0.08 eV (20%) for a charged dopant in GaAs. In 5, a longer line changed it by 0.016 eV (1%) on average. In 29 random cases, two searches from different seeds, one twice as wide and neither with exchanges of atoms, gave main values within 0.05 eV in 25. For a vacancy and an interstitial in SiC they differed by 0.6 and 0.7 eV (19 and 66%). In 6 cases the energy at some charge differed by over 0.1 eV, so the other charges and the levels are less sure. On 67 bindings in 14 semiconductors, r²SCAN in VASP differed by 0.024 eV (2%) on average, and at most by 0.18 eV (43%), for Cu in InP. That leaves out five in which VASP ended in another spin state, and those in which it gave no value. In 58 tests of r²SCAN, PBEsol and RPBE on small cells, these settings gave forces within 0.5% of those at 600 eV with the default cores.", "charge": {"at_the_core": 0, "in_the_perfect_crystal": 0}, "binding_energy_eV": {"r²SCAN": 0.24, "HSE06": 0.25, "dielectric-dependent r²SCAN hybrid": 0.24}, "agreement": "All find attraction. They span 0.01 eV, or 4% of their mean size.", "by_charge": {"+2": {"r²SCAN at the core": "leaves holes in a band", "r²SCAN in the perfect crystal": "leaves holes in a band"}, "0": {"r²SCAN at the core": "4 In at 2.65–2.79 Å, 0.0 μB", "r²SCAN in the perfect crystal": "4 In at 2.62 Å, 0.0 μB", "binding_eV": {"r²SCAN": 0.24, "HSE06": 0.25}}, "−1": {"r²SCAN at the core": "4 In at 2.65–2.81 Å, 1.0 μB, but not stable while the clean core is neutral, so the core itself may hold these carriers", "r²SCAN in the perfect crystal": "not calculated"}, "−2": {"r²SCAN at the core": "4 In at 2.66–2.81 Å, 0.0 μB, but not stable while the clean core is neutral, so the core itself may hold these carriers", "r²SCAN in the perfect crystal": "leaves electrons in a band"}}, "charge_levels": {"about": "Transitions between the charges that count, in eV above the perfect crystal's valence edge, so with no shallow, hydrogen-like ones. HSE06 has only the charges that r²SCAN makes stable, or nearly so, in or near its gap, at the core or in the crystal. The core's are given only within the window in which the clean core stays neutral, as judged by the clean array's bands and by opening or forming a bond to trap two carriers, with like trials of one.", "r²SCAN": {"crystal's_gap": 1.03, "in_the_perfect_crystal": "none found", "window": [0.22, 0.89], "at_the_core": "none found", "binding_eV_with_the_Fermi_level_at_the_window's_ends": [0.24, 0.24]}, "HSE06": {"crystal's_gap": 1.36, "in_the_perfect_crystal": "none found", "window": [0.24, 1.2], "at_the_core": "none found", "binding_eV_with_the_Fermi_level_at_the_window's_ends": [0.25, 0.25]}}, "by_place": {"about": "r²SCAN's binding at each unlike place that it relaxed, with the charge 0 there and in the perfect crystal.", "columns": ["x from the core's middle (Å)", "y", "the clean site's volume (% over the crystal's)", "nearest atoms", "binding (eV)"], "rows": [[0.1, -3.3, 14.2, "4 In at 2.65–2.79 Å", 0.24], [-3.8, -3.6, 3.0, "4 In at 2.64–2.70 Å", 0.1], [3.9, -3.6, 2.5, "4 In at 2.63–2.71 Å", 0.09], [-2.2, -0.2, 0.7, "4 In at 2.55–2.70 Å", 0.03], [-10.0, 10.1, -0.1, "4 In at 2.62 Å", 0.0, "between the dislocations"], [-0.4, 3.4, -4.7, "4 In at 2.59–2.63 Å", -0.07]]}, "structures_in_r²SCAN": {"about": "Of the main states. Atoms are given in Å from the guest, with z along the line, and at the core y normal to {111}. The crystal's nearest neighbours are 2.56 Å apart. A Löwdin charge depends on its basis, and suits only a comparison of the two places.", "clean_core": {"period_ang": 4.18, "in_8.35_ang_of_line": {"rings_of_3_4_5_or_7_atoms": {"5": 2, "7": 6}, "atoms_without_their_four_usual_neighbours": {"In bonded to 1 In and 2 P": 2, "In bonded to 1 In and 3 P": 2}}, "shortest_and_longest_bonds_ang": {"In–P": [2.48, 2.73], "In–In": [2.75, 2.75]}, "least_and_greatest_bond_angle_deg": [92, 144]}, "at_the_core": {"ang_from_the_core's_middle": 3.3, "side": "away from the extra half-plane (stretched)", "clean_site's_Voronoi_volume_percent_over_the_crystal's": 14.2, "clean_site's_neighbours": {"In": 4}, "electron's_potential_energy_at_the_clean_site_over_the_far_atoms'_eV": -0.45, "nearest_atoms": "4 In at 2.65–2.79 Å", "ang_off_its_site": 0.03, "host_atoms_that_moved_over_0.3_bonds": 0, "Lowdin_charge_e": -0.26, "moment_added_to_the_cell_muB": 0.0, "atoms": ["As 0.00 0.00 0.00", "In -1.50 0.67 2.08", "In -0.07 -2.72 0.11", "In -1.51 0.68 -2.19", "In 2.69 0.68 0.34", "P -0.02 -0.02 -4.18", "P -0.02 -0.02 4.20", "P 3.82 -0.26 -1.76", "P -2.28 3.14 1.64", "P 1.14 -3.63 -1.96", "P 1.14 -3.62 2.23", "P -3.93 -0.25 1.99", "P -2.51 -3.65 0.06", "P -3.93 -0.26 -2.20", "P 3.82 -0.26 2.44"]}, "in_the_perfect_crystal": {"nearest_atoms": "4 In at 2.62 Å", "ang_off_its_site": 0.0, "host_atoms_that_moved_over_0.3_bonds": 0, "Lowdin_charge_e": -0.26, "moment_added_to_the_cell_muB": 0.0, "relaxation_volume_from_the_cell's_pressure_ang3": 5.1, "atoms": ["As 0.00 0.00 0.00", "In -1.24 0.87 -2.14", "In -1.24 0.87 2.14", "In 0.00 -2.62 0.00", "In 2.47 0.88 0.00", "P 0.00 0.00 4.19", "P 0.00 0.00 -4.19", "P 3.63 0.00 2.10", "P 1.21 -3.43 2.10", "P 3.63 0.00 -2.10", "P 1.21 -3.43 -2.10", "P 2.42 3.43 0.00", "P -1.21 3.43 2.10", "P -2.43 -3.42 0.00", "P -1.21 3.43 -2.10", "P -3.64 0.00 2.10", "P -3.64 0.00 -2.10"]}}, "run_times": ["r²SCAN relaxation of the host alone in the dipole's cell, with a search for lower electronic states, in our DFT code (576 atoms): 53 s on one H200.", "a search of a defect's sites and shapes, with the learned potential PET-MAD, 2 runs (576 atoms): 172 to 287 s each on 16 vCPUs (AMD EPYC, AMD EPYC 9755).", "r²SCAN relaxation of the defect in the dipole's cell, with a search for lower electronic states, in our DFT code, 20 runs (576 atoms): 54 to 399 s each on one H100.", "relaxations with a learned potential, and not DFT, 7 runs (576 atoms): 4 to 8 s each on one shared H100.", "r²SCAN relaxation of the host after the guest has left, in the dipole's cell, with a search for lower electronic states, in our DFT code, 4 runs (576 atoms): 56 to 63 s each on one H100.", "HSE06 single point of the defect in the dipole's cell, with a search for lower electronic states, in our DFT code, 3 runs (576 atoms): 132 to 139 s each on one H100.", "HSE06 single point of the host alone in the dipole's cell, with a search for lower electronic states, in our DFT code (576 atoms): 116 s on one H100.", "r²SCAN relaxation of carriers that the clean core traps, in the dipole's cell, with a search for lower electronic states, in our DFT code, 6 runs (576 atoms): 145 to 476 s each on one H100.", "HSE06 single point of carriers that the clean core traps, in the dipole's cell, with a search for lower electronic states, in our DFT code, 3 runs (576 atoms): 125 to 128 s each on one H100.", "dielectric-dependent r²SCAN hybrid single point of the defect in the dipole's cell, with a search for lower electronic states, in our DFT code (576 atoms): 173 s on one H100.", "dielectric-dependent r²SCAN hybrid single point of the host alone in the dipole's cell, with a search for lower electronic states, in our DFT code (576 atoms): 153 s on one H100.", "r²SCAN relaxation of the host alone in the perfect supercell, with a search for lower electronic states, in our DFT code (576 atoms): 46 s on one H100.", "r²SCAN relaxation of the defect in the perfect supercell, with a search for lower electronic states, in our DFT code, 3 runs (576 atoms): 51 to 70 s each on one H200.", "HSE06 single point of the defect in the perfect supercell, with a search for lower electronic states, in our DFT code (576 atoms): 125 s on one H200.", "HSE06 single point of the host alone in the perfect supercell, with a search for lower electronic states, in our DFT code (576 atoms): 111 s on one H200.", "dielectric-dependent r²SCAN hybrid single point of the defect in the perfect supercell, with a search for lower electronic states, in our DFT code (576 atoms): 171 s on one H200.", "dielectric-dependent r²SCAN hybrid single point of the host alone in the perfect supercell, with a search for lower electronic states, in our DFT code (576 atoms): 148 s on one H200."]}